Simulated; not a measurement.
{"formula": "MoGa4", "space_group": "Im-3m", "property": "optical response and colour of a metal", "method": {"name": "r²SCAN", "program": "dft", "known_error": "In our tests on 21 metals, its reflectance near 633 nm missed the measured one by 4 percentage points in the median, but by 19 to 28 in copper, TiN and AuAl₂, and in an earlier test by 38 in VN."}, "notes": ["The spectrum is that of independent particles, without local fields or spin–orbit coupling. The free electrons' damping isn't calculated, but taken as 0.1 eV. The transitions between bands are smeared by 0.1 eV, and their lifetimes, which would smooth peaks and dips, are left out.", "A reflectance is a flat surface's at normal incidence, and the colour is that of its mirror reflection in daylight. They and ε are means over polarisations. The film is free-standing and has that mean ε, and the sunlight is AM1.5G. The sphere is far smaller than the wavelength, and a value for a range is a mean over photon energy."], "caution": "Some of these results are doubtful; see the notes after them.", "structure": {"cell": {"a": 5.835}, "sites": [["Mo", "2a", 0, 0, 0], ["Ga", "8c", 0.25, 0.25, 0.25]], "relaxed_in": "r²SCAN", "starting_structure": "a calculated one, made by putting other elements into a structure from the Materials Project or the Crystallography Open Database and relaxing it with the learned potential PET-OMat"}, "values": {"unscreened_plasma_energy_of_free_electrons_eV": null, "lowest_plasmon_eV": null, "interband_onset_eV": null, "reflectance_percent": {"450 nm": 44, "550 nm": 47, "633 nm": 43, "650 nm": 43}, "permittivity_at_633_nm": {"ε1": 17, "ε2": 12}, "interband_ε2": {"0.5 eV": 13, "0.75 eV": 12, "1 eV": 11, "1.25 eV": 11, "1.5 eV": 11, "2 eV": 13, "3 eV": 13, "5 eV": 14}, "colour_CIELAB": {"L*": 74, "a*": -6, "b*": 2, "C*": 6}, "sunlight_absorbed_by_an_opaque_piece_percent": 56, "daylight_through_a_10_nm_film_percent": 23, "absorption_of_a_small_sphere_in_water_um2_per_um3": {"400 to 700 nm": 9.0, "700 to 1350 nm": 3.0}, "mean_interband_ε2_from_800_to_2500_nm": 11}, "ground_state": {"method": "r²SCAN", "program": "dft", "energy_above_hull_meV_per_atom": 0, "magnetic_order": "none"}, "notes_on_the_results": {"notes": ["In this method it is a semimetal, whose few free carriers depend on how the Fermi level is smeared. Their plasma energy comes out about 1.0 eV, which is too rough to count as a value, and the plasmon gets none either.", "Up to 8 eV, the mean ε₂ of the transitions between bands has local peaks of 24 at 2.4 eV and 22 at 4.6 eV. It is already over 1 at 0.3 eV, the lowest energy that is looked at, so no onset is given.", "Between 0.5 and 5 eV, a small sphere of it in water absorbs with its most prominent peak at 3.36 eV, where its cross-section for each volume is 18 μm² per μm³ and ε is 5.9 + 13i. By 5 eV that cross-section has risen further, to 36. The sphere's plasmon needs ε₁ near −3.5 and a small ε₂.", "The remaining notes are on the crystal's structure and ground state.", "Learned potentials relaxed some other structures of this formula and put them higher, and DFT didn't calculate them, so one may still be lower.", "The ground state's bands, in r²SCAN, touch or overlap only slightly, and that functional can close a real gap."]}, "run_times": {"this_property": ["r²SCAN single point with independent-particle optics (5 atoms, 9×9×9 k-mesh, 35 empty bands): 3.1 min on 4 vCPUs (AMD EPYC)."]}}